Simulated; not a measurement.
{"material": "amorphous SiO₂/largely crystalline HfO₂ with an oxide layer of 50% Ag and 50% Dy", "family": "dipole layers between amorphous silica and largely crystalline hafnia", "design": {"dopant": "Ag", "codopant": "Dy", "share": 50}, "added_cations_1e14_per_cm2": {"Ag": 3.63, "Dy": 3.63}, "method": "Learned potentials made this structure. NEP89 quenched the two films, and PET-MAD relaxed them, and then, with every mass set to 25 u, melted the middle of the stack at 5000 K, held it at 3200 K for 4.5 ps, cooled it to 1400 K in 9 ps and then to 100 K, and relaxed it. r²SCAN in our DFT code at 500 eV (PAW, Γ point, dipole correction) then relaxed it for up to 12 steps, towards 0.12 eV/Å. Atoms tagged 0 stayed where the potentials put them, and those tagged 2 moved as one body. The undoped stacks' and crystalline oxides' values were calculated beforehand in our DFT code, with the same PAW files. A threshold shift is the vacuum step of a blank, which is the same stack with a layer of HfO₂, less this stack's. The learned potential is poor for open 4f shells, so it melted Y in place of Dy, and only the DFT relaxation tells the two apart. There Dy is trivalent, with its 4f electrons held in the core, so their levels are left out of the gap.", "check_against_measurements": "This method missed its check: for six elements, differences between mean shifts were 0.32 V off, where 0.25 was allowed and predicting no change gives 0.44. That supports a large change's direction, and not its size. The other quantities are unchecked. No measured shift was compared for Ag. Measured with Dy alone, in other stacks: about −0.25 V from a 1 nm cap, of which an unknown share reached the interface (Van Elshocht et al., Journal of Vacuum Science and Technology B 27, 209, 2009).", "limits": "There is no silicon channel, gate metal or fixed charge, and the layer was put at the interface by hand. The potentials have no explicit long-range electrostatics. PET-MAD's energies favour large dipoles more than r²SCAN's do, so it probably exaggerates differences between layers. The slab's free faces can set its gap. The melt's height is fixed by an assumed volume for each oxide, which the added thickness mostly repeats.", "note": "This is one small glass. Its step scatters from glass to glass by 0.6 to 1.2 V, depending on the layer, so only the mean of many is a prediction. A state's shares are as our DFT code divides it among the atoms, and another division would give other shares.", "caution": "Some of these results are doubtful; see the notes after them.", "zero_of_the_shifts": "The blank only adds HfO₂ to HfO₂, which should shift nothing, yet its vacuum step lies 0.26 ± 0.05 V from that of the stack with no layer, for an unknown cause. So the zero of these shifts is unsure by about that much, and those from the blank were mostly more negative than the measured ones.", "threshold_shift_of_all_cells_V": {"mean": -0.834, "standard_error": 0.084, "cells": 120, "mean_from_the_stack_with_no_layer": -0.566}, "r2SCAN": {"vacuum_step_hafnia_less_silica_eV": -0.778, "slab_gap_eV": 3.535, "highest_filled_state_shares": {"O": 0.38, "Si": 0.01, "Hf": 0.02, "Dy": 0.01, "Ag": 0.6}, "lowest_empty_state_shares": {"O": 0.5, "Si": 0.02, "Hf": 0.17, "Dy": 0.03, "Ag": 0.28}, "threshold_shift_V": -0.845, "largest_force_left_eV_per_angstrom": 0.117, "dopants": {"Ag": {"effective_coordination_number": 3.29, "oxygen_bond_angstrom": 2.272, "share_of_its_oxygens_on_Si": 0.29, "share_of_its_oxygens_on_Hf": 0.71}, "Dy": {"effective_coordination_number": 5.6, "oxygen_bond_angstrom": 2.29, "share_of_its_oxygens_on_Si": 0.58, "share_of_its_oxygens_on_Hf": 0.53}}, "Si_O_Si_bridges": 43, "oxygens_on_one_Si": 10, "O_O_bonds": 0}, "structure_from_the_learned_potentials": {"cell_angstrom": [10.5, 10.5, 29.0], "elements": "O Si O Si O O O Si Si Si Si O O O O O O O Si O O O O O O O O Si Si O O O Si Si Si Si O O O O O Si O Si Si O O Si O O O Si Si Si O O Si O O O O O O O O O O Si Si O O Si O O O O Hf O Hf O Hf O O O O O O O Hf O O O O Hf O Hf Hf Hf Hf Hf O O O O O O O O Hf Hf O O O O O O O O Hf Hf O O Hf O Hf O O Hf O Hf O Hf O O Hf O Hf O Hf Hf O Hf O O Dy Dy O Ag Ag O O Dy O O Dy O Ag O O Ag", "tags": "1110001101110111100011001101110100101100111100011110000000010000010000011221121111111212211212212211222212111121112221121222222221121121221211221111111111111111", "positions_angstrom": [[7.053, 4.157, 12.483], [3.523, 4.491, 16.452], [6.829, 2.395, 10.384], [8.991, 2.382, 6.492], [5.299, 9.043, 7.391], [9.316, 6.219, 5.406], [1.611, 2.175, 13.273], [7.012, 2.596, 12.025], [4.609, 7.704, 7.974], [1.73, 6.697, 12.048], [5.46, 6.148, 10.202], [1.893, 9.829, 10.021], [9.418, 9.768, 7.754], [8.438, 1.866, 12.404], [6.929, 5.582, 9.753], [2.129, 7.259, 10.54], [4.282, 5.102, 9.793], [3.86, 3.095, 8.28], [1.38, 1.75, 6.851], [6.755, 5.609, 5.399], [0.16, 3.059, 11.116], [4.934, 7.571, 9.561], [10.026, 8.776, 5.405], [5.055, 3.831, 6.14], [5.614, 6.283, 11.805], [8.718, 0.703, 10.056], [8.08, 2.36, 7.846], [1.191, 8.598, 10.698], [0.411, 4.554, 10.537], [2.83, 6.336, 13.11], [10.437, 7.407, 7.604], [6.034, 1.927, 13.15], [5.292, 5.45, 6.072], [2.692, 6.386, 6.423], [2.542, 0.714, 9.514], [8.342, 5.941, 9.032], [8.194, 6.655, 12.542], [9.636, 5.25, 9.785], [0.071, 2.704, 6.764], [8.96, 0.892, 5.788], [1.791, 4.358, 9.712], [1.133, 1.908, 11.773], [0.683, 5.484, 11.85], [9.057, 0.544, 11.648], [9.948, 10.167, 6.255], [8.339, 5.241, 7.591], [8.464, 3.611, 5.573], [7.577, 1.492, 9.192], [8.423, 9.832, 12.514], [0.179, 0.561, 11.776], [4.374, 5.726, 15.725], [4.161, 2.634, 6.757], [5.199, 0.071, 7.906], [8.218, 5.172, 5.972], [0.951, 0.298, 6.253], [2.693, 2.35, 6.086], [10.4, 7.28, 5.973], [2.547, 5.174, 7.516], [3.906, 0.121, 8.884], [10.224, 8.548, 10.057], [8.208, 7.57, 8.873], [5.4, 6.366, 7.439], [3.919, 6.022, 5.389], [6.625, 0.3, 8.614], [1.715, 1.569, 8.414], [2.47, 1.64, 10.842], [4.995, 1.237, 6.78], [9.597, 8.398, 8.604], [3.162, 4.442, 8.844], [3.12, 7.67, 7.317], [1.366, 6.71, 5.571], [6.875, 5.802, 12.732], [7.59, 2.024, 15.662], [1.802, 9.771, 23.607], [1.804, 6.274, 23.611], [0.951, 3.186, 19.957], [9.847, 4.323, 19.321], [1.801, 2.771, 23.607], [1.257, 7.762, 19.233], [4.415, 7.782, 17.164], [6.09, 4.358, 18.77], [0.048, 6.176, 19.927], [3.053, 8.786, 19.109], [2.551, 6.053, 19.638], [4.077, 3.199, 15.643], [4.208, 4.524, 21.598], [6.422, 5.793, 14.294], [9.457, 4.529, 21.596], [2.953, 8.022, 23.183], [0.576, 9.742, 19.922], [6.097, 2.288, 18.035], [9.461, 8.021, 21.598], [4.496, 0.225, 17.462], [2.95, 1.022, 23.18], [6.728, 1.024, 21.794], [8.163, 8.86, 16.994], [0.367, 9.772, 22.078], [5.618, 6.273, 22.082], [4.958, 7.954, 19.157], [3.091, 9.47, 17.082], [9.454, 1.028, 21.595], [1.482, 4.524, 21.793], [9.494, 9.776, 23.546], [9.492, 2.776, 23.547], [0.418, 6.938, 14.778], [9.495, 6.273, 23.553], [9.91, 4.833, 17.466], [8.448, 7.061, 15.861], [8.024, 1.971, 17.627], [2.987, 4.175, 19.867], [6.732, 4.525, 21.792], [3.961, 4.336, 18.054], [6.523, 4.944, 16.918], [7.927, 0.069, 18.044], [4.204, 1.023, 21.597], [7.055, 6.273, 23.61], [4.245, 9.774, 23.555], [6.742, 7.768, 17.976], [4.79, 1.128, 19.176], [8.199, 1.024, 23.179], [2.915, 1.888, 19.25], [4.245, 6.271, 23.551], [8.204, 8.023, 23.182], [1.487, 8.023, 21.791], [2.95, 4.521, 23.181], [7.051, 2.775, 23.608], [6.735, 8.022, 21.793], [5.614, 2.774, 22.081], [7.053, 9.772, 23.608], [1.029, 1.106, 19.153], [1.584, 0.288, 17.461], [5.615, 9.772, 22.082], [5.57, 6.103, 19.849], [5.56, 9.784, 19.914], [0.365, 2.774, 22.078], [9.927, 2.072, 18.358], [8.202, 4.524, 23.181], [1.479, 1.023, 21.791], [6.092, 6.888, 16.116], [0.367, 6.274, 22.082], [5.09, 3.045, 20.062], [10.276, 6.551, 16.626], [4.21, 8.029, 21.6], [4.241, 2.773, 23.55], [2.605, 7.002, 15.189], [6.079, 3.622, 14.993], [1.576, 7.592, 17.247], [0.154, 0.241, 15.923], [8.373, 9.404, 20.024], [6.545, 8.83, 15.425], [8.96, 9.749, 15.242], [9.334, 7.998, 13.703], [0.9, 8.194, 12.314], [2.009, 4.982, 16.22], [7.209, 0.225, 14.316], [2.936, 9.178, 15.121], [2.369, 0.456, 14.206], [9.742, 8.032, 17.976], [7.953, 3.692, 19.126], [2.419, 4.136, 13.789]]}, "structure_after_r2SCAN": {"cell_angstrom": [10.5, 10.5, 29.0], "elements": "O Si O Si O O O Si Si Si Si O O O O O O O Si O O O O O O O O Si Si O O O Si Si Si Si O O O O O Si O Si Si O O Si O O O Si Si Si O O Si O O O O O O O O O O Si Si O O Si O O O O Hf O Hf O Hf O O O O O O O Hf O O O O Hf O Hf Hf Hf Hf Hf O O O O O O O O Hf Hf O O O O O O O O Hf Hf O O Hf O Hf O O Hf O Hf O Hf O O Hf O Hf O Hf Hf O Hf O O Dy Dy O Ag Ag O O Dy O O Dy O Ag O O Ag", "tags": "1110001101110111100011001101110100101100111100011110000000010000010000011221121111111212211212212211222212111121112221121222222221121121221211221111111111111111", "positions_angstrom": [[7.247, 4.23, 12.353], [3.766, 4.748, 16.234], [6.856, 2.407, 10.339], [8.991, 2.382, 6.492], [5.299, 9.043, 7.391], [9.316, 6.219, 5.406], [1.657, 2.294, 13.228], [7.088, 2.664, 11.955], [4.609, 7.704, 7.974], [1.798, 6.713, 11.924], [5.47, 6.147, 10.185], [1.888, 9.852, 9.96], [9.418, 9.768, 7.754], [8.478, 1.864, 12.336], [6.915, 5.557, 9.702], [2.092, 7.231, 10.366], [4.277, 5.106, 9.805], [3.86, 3.095, 8.28], [1.38, 1.75, 6.851], [6.755, 5.609, 5.399], [0.16, 3.083, 11.093], [4.933, 7.571, 9.559], [10.026, 8.776, 5.405], [5.055, 3.831, 6.14], [5.72, 6.314, 11.771], [8.785, 0.741, 9.975], [8.08, 2.36, 7.846], [1.221, 8.596, 10.6], [0.417, 4.575, 10.521], [3.01, 6.38, 12.863], [10.437, 7.407, 7.604], [6.106, 2.075, 13.101], [5.292, 5.45, 6.072], [2.692, 6.386, 6.423], [2.556, 0.735, 9.508], [8.342, 5.941, 9.032], [8.383, 6.727, 12.249], [9.644, 5.259, 9.768], [0.071, 2.704, 6.764], [8.96, 0.892, 5.788], [1.793, 4.345, 9.698], [1.166, 1.964, 11.75], [0.724, 5.516, 11.816], [9.127, 0.568, 11.556], [9.948, 10.167, 6.255], [8.339, 5.241, 7.591], [8.464, 3.611, 5.573], [7.588, 1.491, 9.166], [8.482, 9.844, 12.374], [0.236, 0.608, 11.75], [4.639, 5.944, 15.473], [4.161, 2.634, 6.757], [5.199, 0.071, 7.906], [8.218, 5.172, 5.972], [0.951, 0.298, 6.253], [2.693, 2.35, 6.086], [10.4, 7.28, 5.973], [2.547, 5.174, 7.516], [3.906, 0.121, 8.884], [10.222, 8.581, 10.046], [8.208, 7.57, 8.873], [5.4, 6.366, 7.439], [3.919, 6.022, 5.389], [6.625, 0.3, 8.614], [1.715, 1.569, 8.414], [2.506, 1.666, 10.828], [4.995, 1.237, 6.78], [9.597, 8.398, 8.604], [3.162, 4.442, 8.844], [3.12, 7.67, 7.317], [1.366, 6.71, 5.571], [7.088, 5.88, 12.569], [7.878, 2.226, 15.435], [2.095, 10.036, 23.325], [2.096, 6.538, 23.33], [1.258, 3.446, 19.67], [10.132, 4.564, 19.057], [2.094, 3.036, 23.326], [1.551, 8.03, 18.957], [4.736, 8.001, 16.927], [6.39, 4.602, 18.564], [0.339, 6.43, 19.636], [3.355, 9.042, 18.836], [2.839, 6.314, 19.371], [4.263, 3.432, 15.43], [4.5, 4.788, 21.316], [6.773, 5.92, 14.153], [9.75, 4.794, 21.315], [3.246, 8.287, 22.901], [0.876, 10.005, 19.642], [6.387, 2.54, 17.753], [9.754, 8.286, 21.316], [4.808, 0.446, 17.187], [3.243, 1.286, 22.898], [7.021, 1.289, 21.512], [8.51, 9.038, 16.774], [0.66, 10.036, 21.796], [5.911, 6.538, 21.8], [5.266, 8.218, 18.907], [3.403, 9.687, 16.805], [9.747, 1.293, 21.313], [1.775, 4.788, 21.511], [9.786, 10.04, 23.264], [9.784, 3.041, 23.266], [0.705, 7.092, 14.52], [9.788, 6.538, 23.272], [10.166, 5.029, 17.198], [8.799, 7.24, 15.644], [8.32, 2.201, 17.377], [3.261, 4.446, 19.611], [7.025, 4.789, 21.51], [4.252, 4.605, 17.812], [6.806, 5.155, 16.711], [8.23, 0.289, 17.747], [4.496, 1.288, 21.316], [7.347, 6.538, 23.329], [4.537, 10.039, 23.274], [7.068, 7.989, 17.748], [5.081, 1.38, 18.889], [8.492, 1.288, 22.898], [3.217, 2.13, 18.955], [4.537, 6.536, 23.269], [8.496, 8.287, 22.9], [1.78, 8.287, 21.51], [3.243, 4.786, 22.9], [7.344, 3.04, 23.327], [7.027, 8.286, 21.512], [5.907, 3.039, 21.8], [7.346, 10.037, 23.326], [1.335, 1.363, 18.867], [1.907, 0.526, 17.184], [5.908, 10.037, 21.801], [5.86, 6.363, 19.592], [5.87, 10.051, 19.638], [0.658, 3.038, 21.797], [10.219, 2.303, 18.108], [8.494, 4.788, 22.899], [1.772, 1.287, 21.509], [6.382, 7.079, 15.92], [0.66, 6.539, 21.8], [5.382, 3.284, 19.793], [10.654, 6.728, 16.386], [4.502, 8.294, 21.319], [4.534, 3.038, 23.268], [2.901, 7.228, 14.89], [6.315, 3.787, 14.861], [1.918, 7.85, 16.953], [0.461, 0.373, 15.672], [8.683, 9.687, 19.758], [6.871, 8.951, 15.166], [9.238, 9.937, 15.008], [9.444, 8.068, 13.56], [1.03, 8.232, 12.213], [2.252, 5.26, 16.031], [7.416, 0.38, 14.163], [3.343, 9.36, 14.833], [2.695, 0.642, 13.999], [10.108, 8.257, 17.719], [8.244, 3.925, 18.898], [2.611, 4.215, 13.645]]}, "notes_on_the_results": {"known_limit": "Where our DFT code holds a lanthanide's 4f shell in the core, it uses pslibrary's PAW files with an added f projector. That projector was set by agreement with VASP, so a repeat in VASP isn't wholly independent. "}, "run_times": ["melt and quench of 2 cells with the learned potential PET-MAD, 64 runs (160 atoms): 2,062 to 4,887 s each on 4 vCPUs (AMD EPYC, Intel Xeon).", "r²SCAN relaxation in our DFT code, 120 runs (160 atoms): 135 to 909 s each on 16 vCPUs (AMD EPYC, Intel Xeon).", "HSE06 single point in our DFT code, 3 runs (160 atoms): 547 to 818 s each on 16 vCPUs (AMD EPYC)."]}